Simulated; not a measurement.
{"formula": "VNi3Pd2", "space_group": "Cmmm", "property": "relaxed structure and formation energy", "method": {"name": "r²SCAN", "program": "dft", "known_error": "On magnetic metals in our tests, it missed measured formation enthalpies by 0.08 eV per atom and volumes by 2% on average. Its competing phases and elements may have used any of our builds. Put on one zero, their energies agreed within 0.13 meV per atom in nine of ten, but about one magnetic run in fifty ended in another state."}, "notes": ["A learned potential took the relaxation's first steps, and DFT finished it. No distortion of lower symmetry was looked for, except any that an order of spins or orbitals brings, so the crystal may be unstable against one.", "The hull is built from a list of measured and predicted phases of these elements, in the same method. Most of those were relaxed by a learned potential and then loosely by DFT, which in a few left the potential's cell as it was.", "In our tests the cohesive energies of 22 transition metals missed by 0.4 eV per atom on average, and a compound carries its elements' errors in proportion.", "The states at the Fermi level are averaged over about 0.1 eV.", "A label such as Ni1 counts that element's sites, in the structure's order.", "The formation energy is relative to bcc V, ferromagnetic fcc Ni and fcc Pd (ferromagnetic in r²SCAN, unlike the real metal; the moments lower that metal by about 10 meV per Pd atom).", "Our list of phases has no other structure of this formula, so none was compared."], "caution": "Some of these results are doubtful; see the notes after them.", "structure": {"cell": {"a": 3.71, "b": 10.99, "c": 3.619}, "sites": [["V", "2a", 0, 0, 0], ["Ni", "2c", 0.5, 0, 0.5], ["Ni", "4j", 0, 0.1586, 0.5], ["Pd", "4i", 0, 0.3395, 0]], "relaxed_in": "r²SCAN", "before_relaxation": {"source": "a calculated one from the Alexandria database", "space_group": "Cmmm", "cell": {"a": 3.751, "b": 11.114, "c": 3.666}, "sites": [["V", "2a", 0, 0, 0], ["Ni", "2c", 0.5, 0, 0.5], ["Ni", "4j", 0, 0.1587, 0.5], ["Pd", "4i", 0, 0.3396, 0]]}}, "values": {"formation_energy_eV_per_atom": -0.112, "energy_above_hull_meV_per_atom": 67, "cohesive_energy_eV_per_atom": 4.58, "band_gap_eV": 0.0, "states_at_fermi_level_per_eV_per_atom": 0.87, "unenhanced_sommerfeld_coefficient_mJ_per_K2_per_mol_of_atoms": 2.06, "density_g_per_cm3": 9.9, "volume_Å3_per_atom": 12.29, "magnetic_order": "ferrimagnetic", "kind_of_order_is_decided_in_this_method": false, "net_moment_μB_per_formula_unit": 0.03, "dimensions_of_bonding": 3, "is_polar": false, "nearest_neighbours_Å": {"V–Ni": 2.51, "Ni–Pd": 2.53}, "neighbours": {"V": "8 Ni (4 at 2.51 and 4 at 2.59 Å) and 4 Pd at 2.56 Å [cuboctahedron]", "Ni1": "4 Pd at 2.53 Å, 4 Ni at 2.55 Å and 4 V at 2.59 Å [cuboctahedron]", "Ni2": "2 V at 2.51 Å, 4 Ni (2 at 2.55 and 2 at 2.73 Å) and 6 Pd (4 at 2.59 and 2 at 2.69 Å) [cuboctahedron]", "Pd": "8 Ni (2 at 2.53, 4 at 2.59 and 2 at 2.69 Å), 2 V at 2.56 Å and 2 Pd at 2.70 Å [cuboctahedron]"}, "shortest_distances_of_other_pairs_Å": {"V–V": 3.62}, "lowest_mixture_of_other_formulas": [{"formula": "VNi3", "space_group": "I4/mmm", "share_of_atoms": 0.4, "formation_energy_eV_per_atom": -0.223, "structure_is_from": "the Materials Project"}, {"formula": "VPd5", "space_group": "Cmmm", "share_of_atoms": 0.4, "formation_energy_eV_per_atom": -0.224, "structure_is_from": "Alexandria"}, {"formula": "Ni", "share_of_atoms": 0.2}], "energy_above_that_mixture_meV_per_atom": 67}, "notes_on_the_results": {"notes": ["The magnetic order is undecided, since the lowest states are too close to rank with confidence. DFT often gives a metal weak moments that the real one lacks, so this one's may not be real."]}, "run_times": {"relaxation_and_ground_state": ["The learned potential PET-OMat, first guess at the structure, which DFT may not use (6 atoms): 9 s on 4 vCPUs (AMD EPYC).", "r²SCAN single point, 7 runs: from 12 s (6 atoms, 120 k-points, spin-polarised) to 38 s (6 atoms, 1,200 k-points, spin-polarised) on 4 vCPUs (AMD EPYC), summing to 2.7 min.", "r²SCAN single point (12 atoms, 288 k-points, spin-polarised, light settings): 19 s on 16 vCPUs (AMD EPYC).", "r²SCAN relaxation, 2 runs (6 atoms, 480 k-points, spin-polarised, 6 steps): 15 to 19 s each on 16 vCPUs (AMD EPYC).", "r²SCAN single point (12 atoms, 288 k-points, spin-polarised, light settings): 40 s on 16 vCPUs (AMD EPYC).", "r²SCAN single point (12 atoms, 288 k-points, spin-polarised, light settings): 10 min on 4 vCPUs (AMD EPYC).", "r²SCAN single point with band energies (6 atoms, 1,200 k-points, bands at 456 k-points, spin-polarised): 11 s on 16 vCPUs (AMD EPYC).", "Together these used 79 vCPU-minutes."]}}